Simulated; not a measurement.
{"formula": "Rb3MnSc3Te8", "space_group": "R-3m", "property": "magnetic ground state among collinear orders", "method": {"name": "r²SCAN+rVV10", "program": "dft", "known_error": "On metals of V to Ni other than oxides and halides in our tests, it told rightly whether a magnet has a net moment or is an antiferromagnet in 82 of 96, made strong magnets' net moments 14% too large on average, and gave moments to 13 of 22 that have no magnetic order. Its competing phases and elements may have used any of our builds. Put on one zero, their energies agreed within 0.13 meV per atom in nine of ten, but about one magnetic run in fifty ended in another state."}, "notes": ["The moments are spins alone, and a site's is that within a sphere whose radius is about 0.4 of its atom's shortest bond.", "A label such as Te2 counts that element's sites, in the structure's order.", "The values with spin–orbit coupling rest on a further run, with no atom moved and the spins started along c. All the others leave it out.", "The polarisation is averaged over about 0.1 eV.", "Moments that are too large can reverse the polarisation's sign, as they do in iron.", "In our tests, without rVV10, r²SCAN made most magnetic metals' net moments too large, a few by over half. A weak moment can be several times too large, and even a large one may not be real."], "caution": "Some of these results are doubtful; see the notes after them.", "values": {"magnetic_order": "ferromagnetic", "kind_of_order_is_decided_in_this_method": false, "net_moment_μB_per_formula_unit": 3.32, "magnetisation_T": 0.075, "site_moments_μB": {"Mn": 3.95, "Te2": -0.08}, "spin_polarisation_at_fermi_level_percent": 50, "with_spin_orbit": {"sizes_of_spin_moments_μB": {"Mn": 3.99}, "net_spin_moment_μB_per_formula_unit": 3.5}, "without_it_on_the_same_k_points": {"sizes_of_spin_moments_μB": {"Mn": 3.95}, "net_spin_moment_μB_per_formula_unit": 3.18}, "list_of_orders": [{"order": "parallel spins", "energy_meV_per_magnetic_atom": 0}, {"order": "spins opposed in none of the Mn–Mn pairs at 8.32 Å and all at 9.90 Å", "energy_meV_per_magnetic_atom": 1.6}, {"order": "spins opposed in 1/3 of the Mn–Mn pairs at 8.32 Å and 1/6 at 9.90 Å", "energy_meV_per_magnetic_atom": 27}, {"order": "spins opposed in 2/3 of the Mn–Mn pairs at 8.32 Å and 1/3 at 9.90 Å", "energy_meV_per_magnetic_atom": 49}]}, "structure": {"cell": {"a": 8.316, "c": 25.96}, "sites": [["Rb", "9d", 0.5, 0, 0.5], ["Mn", "3a", 0, 0, 0], ["Sc", "9e", 0.5, 0, 0], ["Te", "6c", 0, 0, 0.2691], ["Te", "18h", 0.1626, 0.8374, 0.062]], "relaxed_in": "r²SCAN+rVV10", "starting_structure": "a calculated one from the Alexandria database"}, "ground_state": {"method": "r²SCAN+rVV10", "program": "dft", "energy_above_hull_meV_per_atom": 52}, "notes_on_the_results": {"notes": ["By their coarse meshes of k-points, the list's energies can be several meV off.", "The magnetic order is undecided, since the lowest states are too close to rank with confidence. One of them has opposed spins and no net moment, and the values are for another.", "This is the lowest state found from seven collinear starts. The list's distances and energies, per Mn, are from rougher runs with fewer k-points, on the structure relaxed from parallel spins. With the full k-points, and relaxed only where that promised a gain, the best other state lies 1.0 meV per Mn higher. The list leaves out further states, from +53 up.", "The ground state's Fermi level lies about 0.7 eV below a gap of about 0.4 eV, with 2 holes between them for every 15 atoms. It isn't a half-metal: the minority spin has a gap of 0.93 eV, but the Fermi level lies 0.23 eV below it."]}}